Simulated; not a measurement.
{"formula": "HfZr4C5", "space_group": "I4/mmm", "property": "surface energy and work function", "of": {"face": "(1 1 0)", "termination": "HfZr4C5, with HfZr4C5 at 2.35 Å beneath it as cut"}, "method": {"name": "r²SCAN on a slab", "program": "dft", "known_error": "In our r²SCAN tests, work functions were 0.2 eV too low on average and up to 0.7 (37 faces of 16 crystals), and five elements' mean surface energies within 21% of measurement; compounds' are untested."}, "notes": ["The surface stress is rough: in our test on one face of a metal, it went from 0.8 to 1.9 N/m with the mesh and the thickness.", "The cut breaks 14.5 Zr–C (2.35 Å) and 3.6 Hf–C (2.35 Å) bonds per nm², for the two new faces together.", "The slab is bare and stoichiometric. A learned potential (PET-OMat) chose its cut and starting positions, from which r²SCAN relaxed it. A reconstruction may have been missed, and no other thickness was tried.", "The values leave out spin–orbit coupling."], "structure": {"cell": {"a": 3.321, "c": 23.494}, "sites": [["Hf", "2a", 0, 0, 0], ["Zr", "4e", 0, 0, 0.1998], ["Zr", "4e", 0, 0, 0.4006], ["C", "2b", 0, 0, 0.5], ["C", "4e", 0, 0, 0.099], ["C", "4e", 0, 0, 0.3002]], "relaxed_in": "r²SCAN", "starting_structure": "a calculated one from the Alexandria database", "slab": {"atoms": 50, "thickness_A": 11.7, "surface_cell": {"a": 4.7, "b": 11.98, "gamma": 101.3}}}, "values": {"surface_energy_J_per_m2": 1.74, "work_function_eV": 4.07, "tensile_surface_stress_averaged_over_directions_N_per_m": 2.9, "outer_atoms_move_out_from_slab_middle_A": {"Hf": -0.13, "Zr": -0.07, "C": -0.02}}, "ground_state": {"method": "r²SCAN", "program": "dft", "energy_above_hull_meV_per_atom": 3, "magnetic_order": "none"}, "run_times": {"this_property": ["The learned potential PET-OMat, first guess at the structure, which DFT may not use (10 atoms): 7 s on 4 vCPUs (Intel Xeon).", "The learned potential PET-OMat, screening and relaxations of candidate slabs, 3 runs (at most 112 atoms): from 24 s (1 face) to 3.5 min (14 faces) on 16 vCPUs, summing to 4.8 min.", "r²SCAN relaxation in a fixed cell (10 atoms, 121 k-points, cell with vacuum, 4 steps): 7 s on 4 vCPUs (AMD EPYC 9R45).", "r²SCAN single point, 3 runs (10 atoms): from 20 s (289 k-points, cell with vacuum) to 1.8 min (1,680 k-points) on 4 vCPUs (Intel Xeon), summing to 3.0 min.", "r²SCAN relaxation in a fixed cell, 5 runs (cell with vacuum): from 48 s (50 atoms, 32 k-points, 4 steps) to 7.3 min (80 atoms, 24 k-points, 6 steps) on 16 vCPUs (Intel Xeon), summing to 16 min.", "r²SCAN single point, 7 runs: from 48 s (10 atoms, 1,700 k-points) to 6.0 min (80 atoms, 45 k-points, cell with vacuum) on 16 vCPUs (Intel Xeon), summing to 20 min.", "Together these used 11 vCPU-hours.", "These runs were for 6 cuts of its faces together."]}}